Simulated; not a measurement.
{"formula": "CsCoRuP2", "space_group": "I-4m2", "property": "band gap", "method": {"name": "HSE06, without phonons or spin–orbit coupling", "program": "dft", "known_error": "In our tests HSE06 closed several narrow gaps, of up to 0.3 eV, and an optical one of 0.75 eV. A zero can also be false where the real crystal has a lower symmetry."}, "values": {"band_gap_eV": 0.0}, "structure": {"cell": {"a": 3.832, "c": 14.55}, "sites": [["Cs", "2a", 0, 0, 0], ["Co", "2c", 0, 0.5, 0.25], ["Ru", "2d", 0, 0.5, 0.75], ["P", "4e", 0, 0, 0.3318]], "relaxed_in": "r²SCAN", "starting_structure": "a calculated one from the Open Quantum Materials Database"}, "ground_state": {"method": "r²SCAN", "program": "dft", "energy_above_hull_meV_per_atom": 0, "band_gap_eV": 0.0, "magnetic_order": "none"}, "run_times": {"this_property": ["HSE06 single point with band energies (5 atoms, 147 k-points, bands at 3 k-points): 16 s on 16 vCPUs (Intel Xeon)."]}}